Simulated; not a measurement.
{"series": "Se in Ge", "what_changes": "the dopant's concentration, and with it the shape of its ordered array", "about": "These values are gathered from the members' own records, and the series may have further members that aren't given here. A pair of members is compared in the methods that have both. The methods disagree on it if two put it in opposite orders, each by more than any stated margin, and it's otherwise too close to tell if one is within that margin. Signs are counted likewise. A percentage is null where the mean size is within the margin. Agreement between methods doesn't show that they're right.", "quantities": [{"quantity": "the gap between the cell's own filled and empty bands, at the undoped lattice, in eV", "methods_and_checks": ["Plane-wave PAW calculations in VASP 6.6.1 (our patched build) of ordered supercells with the undoped lattice, on r²SCAN's structures (with rVV10 in a layered host), with no spin–orbit coupling. Our own script unfolds their bands onto the host's. It's over the k-points that were run, and counts the dopant's own bands. It's negative where they overlap, and isn't given where the carriers are clearly free or a band is partly filled."], "members": [{"member": "0.781% of the Ge sites (3.4×10²⁰ cm⁻³)", "note": "In r²SCAN, TASK and LAK its carriers are neither clearly free nor clearly bound. In LAK a band edge isn't well defined. In r²SCAN and TASK the undoped host has a valley further into the gap than the edge that is followed."}, {"member": "1.56% of the Ge sites (6.8×10²⁰ cm⁻³)", "note": "In HSE06, r²SCAN, TASK and LAK its carriers are neither clearly free nor clearly bound. In HSE06 a band edge isn't well defined. In HSE06, r²SCAN and TASK the undoped host has a valley further into the gap than the edge that is followed.", "HSE06": -0.018, "TASK": -0.266, "LAK": -0.148}, {"member": "3.12% of the Ge sites (1.4×10²¹ cm⁻³)", "note": "In HSE06, r²SCAN, TASK and LAK its carriers are neither clearly free nor clearly bound. In HSE06, r²SCAN, TASK and LAK a band edge isn't well defined. In HSE06, r²SCAN and TASK the undoped host has a valley further into the gap than the edge that is followed.", "HSE06": -0.196, "TASK": -0.246, "LAK": -0.204}], "agreement": {"margin": 0.01, "all methods": {"on_each_member's_sign": {"agree": 2, "disagree": 0}, "on_each_pair's_order": {"agree": 0, "disagree": 1}}, "TASK against HSE06": {"on_each_member's_sign": {"agree": 2, "disagree": 0}, "on_each_pair's_order": {"agree": 0, "disagree": 1}, "mean_difference": -0.149, "mean_absolute_difference_as_percent_of_the_mean_size": 139.3, "mean_absolute_difference_in_changes_between_members_as_percent_of_their_mean_size": 111.2}, "LAK against HSE06": {"on_each_member's_sign": {"agree": 2, "disagree": 0}, "on_each_pair's_order": {"agree": 1, "disagree": 0}, "mean_difference": -0.069, "mean_absolute_difference_as_percent_of_the_mean_size": 64.5, "mean_absolute_difference_in_changes_between_members_as_percent_of_their_mean_size": 68.5}}}, {"quantity": "the change in the gap between the host's band edges, at the undoped lattice, in eV", "methods_and_checks": ["Plane-wave PAW calculations in VASP 6.6.1 (our patched build) of ordered supercells with the undoped lattice, on r²SCAN's structures (with rVV10 in a layered host), with no spin–orbit coupling. Our own script unfolds their bands onto the host's. None of these functionals has the carriers' dynamical screening, which narrows a real doped crystal's gap, and only the hybrid has part of their exchange. The gap's narrowing by carriers missed our check: for Si in β-Ga₂O₃ and Zn in GaAs, HSE06 gave only about 12% of that inferred from measurements, and the meta-GGAs about 5%. It missed our check on the differences between one host's dopants. The array's shape matters. For 147 dopants in two shapes of cell, scaled to one concentration, r²SCAN's change of gap differed by a median of 0.012 eV (28% of it), and for one in ten by over 0.04 eV, or more than its own size. The edges are the host's own, at Γ and at L, and each is the mean of any states that the dopant splits, at one k-point of the cell. Its own states, a split-off one or another valley may lie further into the gap."], "members": [{"member": "0.781% of the Ge sites (3.4×10²⁰ cm⁻³)", "note": "In r²SCAN, TASK and LAK its carriers are neither clearly free nor clearly bound. In LAK a band edge isn't well defined. In r²SCAN and TASK the undoped host has a valley further into the gap than the edge that is followed.", "r²SCAN": -0.025, "TASK": -0.031}, {"member": "1.56% of the Ge sites (6.8×10²⁰ cm⁻³)", "note": "In HSE06, r²SCAN, TASK and LAK its carriers are neither clearly free nor clearly bound. In HSE06 a band edge isn't well defined. In HSE06, r²SCAN and TASK the undoped host has a valley further into the gap than the edge that is followed.", "r²SCAN": -0.01, "TASK": -0.022, "LAK": -0.023}, {"member": "3.12% of the Ge sites (1.4×10²¹ cm⁻³)", "note": "In HSE06, r²SCAN, TASK and LAK its carriers are neither clearly free nor clearly bound. In HSE06, r²SCAN, TASK and LAK a band edge isn't well defined. In HSE06, r²SCAN and TASK the undoped host has a valley further into the gap than the edge that is followed."}], "agreement": {"margin": 0.01, "all methods": {"on_each_member's_sign": {"agree": 1, "disagree": 0, "too_close_to_tell": 1}, "on_each_pair's_order": {"agree": 0, "disagree": 0, "too_close_to_tell": 1}}, "TASK against r²SCAN": {"on_each_member's_sign": {"agree": 1, "disagree": 0, "too_close_to_tell": 1}, "on_each_pair's_order": {"agree": 0, "disagree": 0, "too_close_to_tell": 1}, "mean_difference": -0.009, "mean_absolute_difference_as_percent_of_the_mean_size": 51.4, "mean_absolute_difference_in_changes_between_members_as_percent_of_their_mean_size": 40.0}}}, {"quantity": "the change in the gap once the lattice is free, in eV", "methods_and_checks": ["Plane-wave PAW calculations in VASP 6.6.1 (our patched build) of ordered supercells with the undoped lattice, on r²SCAN's structures (with rVV10 in a layered host), with no spin–orbit coupling. Our own script unfolds their bands onto the host's. None of these functionals has the carriers' dynamical screening, which narrows a real doped crystal's gap, and only the hybrid has part of their exchange. The gap's narrowing by carriers missed our check: for Si in β-Ga₂O₃ and Zn in GaAs, HSE06 gave only about 12% of that inferred from measurements, and the meta-GGAs about 5%. It missed our check on the differences between one host's dopants. The array's shape matters. For 147 dopants in two shapes of cell, scaled to one concentration, r²SCAN's change of gap differed by a median of 0.012 eV (28% of it), and for one in ten by over 0.04 eV, or more than its own size. The edges are the host's own, at Γ and at L, and each is the mean of any states that the dopant splits, at one k-point of the cell. Its own states, a split-off one or another valley may lie further into the gap. To that is added the undoped host's change of gap, in r²SCAN, under the strain that would free the doped cell."], "members": [{"member": "0.781% of the Ge sites (3.4×10²⁰ cm⁻³)", "note": "In r²SCAN, TASK and LAK its carriers are neither clearly free nor clearly bound. In LAK a band edge isn't well defined. In r²SCAN and TASK the undoped host has a valley further into the gap than the edge that is followed.", "r²SCAN": -0.041, "TASK": -0.047}, {"member": "1.56% of the Ge sites (6.8×10²⁰ cm⁻³)", "note": "In HSE06, r²SCAN, TASK and LAK its carriers are neither clearly free nor clearly bound. In HSE06 a band edge isn't well defined. In HSE06, r²SCAN and TASK the undoped host has a valley further into the gap than the edge that is followed.", "r²SCAN": -0.04, "TASK": -0.051, "LAK": -0.052}, {"member": "3.12% of the Ge sites (1.4×10²¹ cm⁻³)", "note": "In HSE06, r²SCAN, TASK and LAK its carriers are neither clearly free nor clearly bound. In HSE06, r²SCAN, TASK and LAK a band edge isn't well defined. In HSE06, r²SCAN and TASK the undoped host has a valley further into the gap than the edge that is followed."}], "agreement": {"margin": 0.01, "all methods": {"on_each_member's_sign": {"agree": 2, "disagree": 0}, "on_each_pair's_order": {"agree": 0, "disagree": 0, "too_close_to_tell": 1}}, "TASK against r²SCAN": {"on_each_member's_sign": {"agree": 2, "disagree": 0}, "on_each_pair's_order": {"agree": 0, "disagree": 0, "too_close_to_tell": 1}, "mean_difference": -0.0085, "mean_absolute_difference_as_percent_of_the_mean_size": 21.0, "mean_absolute_difference_in_changes_between_members_as_percent_of_their_mean_size": null}}}, {"quantity": "the lattice's mean linear strain over the dopants' density, in Å³", "methods_and_checks": ["r²SCAN in VASP 6.6.1 (our patched build): the stress of an ordered supercell, relaxed at the undoped lattice, over the host's stiffness. Against measured lattices, for 17 dopants in Si, Ge, diamond, GaAs, GaSb and two oxides, the median error in the strain over the dopants' density was 0.25 Å³, or 9%, with every sign right, which passed our check. In those oxides, Nb's in SrTiO₃ was 1% too large, and Sn's in In₂O₃ 37% too small. It has no layered host. "], "members": [{"member": "0.781% of the Ge sites (3.4×10²⁰ cm⁻³)", "note": "In r²SCAN, TASK and LAK its carriers are neither clearly free nor clearly bound. In LAK a band edge isn't well defined. In r²SCAN and TASK the undoped host has a valley further into the gap than the edge that is followed.", "r²SCAN": 4.55}, {"member": "1.56% of the Ge sites (6.8×10²⁰ cm⁻³)", "note": "In HSE06, r²SCAN, TASK and LAK its carriers are neither clearly free nor clearly bound. In HSE06 a band edge isn't well defined. In HSE06, r²SCAN and TASK the undoped host has a valley further into the gap than the edge that is followed.", "r²SCAN": 4.22}, {"member": "3.12% of the Ge sites (1.4×10²¹ cm⁻³)", "note": "In HSE06, r²SCAN, TASK and LAK its carriers are neither clearly free nor clearly bound. In HSE06, r²SCAN, TASK and LAK a band edge isn't well defined. In HSE06, r²SCAN and TASK the undoped host has a valley further into the gap than the edge that is followed.", "r²SCAN": 3.88}]}]}